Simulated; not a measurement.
{"formula": "La5PtSb2", "space_group": "Pbam", "property": "orbital make-up of the electronic states", "method": {"name": "r²SCAN+rVV10, with Löwdin's projections of the states", "program": "our DFT code", "known_error": "In our tests on 61 crystals, our DFT code and VASP agreed within 0.05 eV on a centre and 1 point on a share nine times in ten, but another choice of orbitals often changes a share by 10 to 60% of itself, and typically moves a centre by 0.1 eV, or by 0.3 for an early metal's d and 0.7 for a metal's p."}, "notes": ["Our DFT code projects the states on free atoms' orbitals, made orthogonal by Löwdin's method, and our own script averages over energy, so counts and shares are approximate.", "A shell's centre is the mean energy of the middle 80% of its filled states, over all its element's atoms, and its marks are the means around their 10% and 90% points. Its count includes its share of the bonds, so a formally empty shell has one too.", "Energies are from the Fermi level, and states are counted down to −12 eV, or −17 for La 5d, Sb 5s and Sb 5p. A shell may have gaps between its marks, so its centre is a mean and needn't be a level. Weight in a distant band can pull a mark far out, and the centre too.", "Densities of states are of both spins, and are converged to about 5%, except beside narrow peaks and in dips. Those at the Fermi level are averaged over about 0.1 eV, so beside a steep edge they take in its tail.", "The rest of the states lies in shells that aren't named, such as most elements' outer s, or in no orbital, as between the atoms. Most metals' empty p shells aren't projected on, so their neighbours' counts and shares take in part of that weight.", "The d shell of La is wide enough to take in part of the neighbours' states, so its weight in the filled states and at the Fermi level can be too high.", "The f shell of La is empty in the free atom, so its count is mixed in from other states, and its weight in the filled states and at the Fermi level depends much on the projection.", "These states are calculated without spin–orbit coupling, which would split Pt 5d and Sb 5p."], "caution": "The crystal's structure or ground state is in some doubt; see the notes after the results.", "values": {"filled_shells": {"La 5d": {"electrons_per_atom": 2.2, "centre_eV": -1.93, "lower_mark_eV": -5.0, "upper_mark_eV": -0.2}, "La 4f": {"electrons_per_atom": 0.1, "centre_eV": -1.89, "lower_mark_eV": -4.1, "upper_mark_eV": -0.2}, "Pt 5d": {"electrons_per_atom": 8.7, "centre_eV": -3.89, "lower_mark_eV": -4.1, "upper_mark_eV": -3.5}, "Sb 5s": {"electrons_per_atom": 1.5, "centre_eV": -9.4, "lower_mark_eV": -9.7, "upper_mark_eV": -9.1}, "Sb 5p": {"electrons_per_atom": 3.7, "centre_eV": -2.67, "lower_mark_eV": -3.5, "upper_mark_eV": -1.9}}, "states_at_the_fermi_level_per_eV_per_atom": 0.7, "mean_states_per_eV_per_atom_in_ranges_from_the_fermi_level": {"−1.5 to 0 eV": 0.56, "−0.3 to 0 eV": 0.81, "0 to 0.3 eV": 0.84, "0 to 1.5 eV": 1.21}, "shares_at_the_fermi_level_percent": {"La 5d": 76, "La 4f": 8, "Sb 5p": 3, "Pt 5d": 2, "the rest": 11}, "states_at_the_fermi_level_per_eV_per_atom_of_its_element": {"La 5d": 0.86, "La 4f": 0.086, "Pt 5d": 0.11, "Sb 5s": 0.007, "Sb 5p": 0.096}}, "structure": {"cell": {"a": 8.366, "b": 12.817, "c": 4.713}, "sites": [["La", "2a", 0, 0, 0], ["La", "4g", 0.1408, 0.2943, 0], ["La", "4h", 0.1925, 0.5626, 0.5], ["Pt", "2c", 0, 0.5, 0], ["Sb", "4h", 0.078, 0.8265, 0.5]], "relaxed_in": "r²SCAN+rVV10", "starting_structure": "a calculated one from the Alexandria database"}, "ground_state": {"method": "r²SCAN+rVV10", "program": "our DFT code", "energy_above_hull_meV_per_atom": 6, "magnetic_order": "none"}, "notes_on_the_results": {"notes": ["Within 1.5 eV of the Fermi level the density of states, per eV and atom and averaged over about 0.1 eV, is highest (2.23) at the upper end of that range. Within 1.5 eV of the Fermi level it is lowest (0.12) at the lower end of that range.", "The remaining notes are on the crystal's structure and ground state.", "The crystal lies 6 meV per atom above another structure of this formula, one built by analogy with a form of La₅RuSb₂, in space group Pnma."]}, "run_times": {"this_property": ["Our DFT code, r²SCAN+rVV10 single point with density of states (16 atoms, 120 k-points, 560-point k-mesh for the density of states): 89 s on 16 vCPUs (AMD EPYC)."]}}